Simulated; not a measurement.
{"formula": "AuSbTeO6", "space_group": "P-31c", "property": "electric field gradients and quadrupole couplings", "method": {"name": "r²SCAN", "program": "dft", "known_error": "These runs use's own PAW data, which differ from the ground state's."}, "notes": ["The gradients are for atoms at rest. Vzz is the tensor's principal value of largest size. A coupling is the size of eQVzz/h, for the isotope's tabulated quadrupole moment Q (Stone, IAEA, INDC(NDS)-0833, 2021).", "Spin–orbit coupling is left out, which can move the gradients at and beside Au, Sb and Te. In our tests it moved some heavy elements' by next to nothing, and Bi's in Bi₂Se₃ by over half."], "caution": "Some of these results are doubtful; see the notes after them.", "structure": {"cell": {"a": 5.277, "c": 10.393}, "sites": [["Au", "2b", 0, 0, 0], ["Sb", "2c", "1/3", "2/3", 0.25], ["Te", "2d", "2/3", "1/3", 0.25], ["O", "12i", 0.0077, 0.3809, 0.6454]], "relaxed_in": "r²SCAN", "starting_structure": "a calculated one from the Alexandria database"}, "values": {"sites": {"Au": {"Vzz_1e21_V_per_m2": -4.94, "asymmetry": 0.0, "Vzz_axis": "along c", "isotope": "197Au", "quadrupole_coupling_size_MHz": 65.3, "highest_NQR_line_MHz": 32.6}, "Sb": {"Vzz_1e21_V_per_m2": 6.92, "asymmetry": 0.0, "isotope": "121Sb", "quadrupole_coupling_size_MHz": 90.8, "highest_NQR_line_MHz": 27.3}, "Te": {"Vzz_1e21_V_per_m2": 5.54, "asymmetry": 0.0}, "O": {"Vzz_1e21_V_per_m2": -11.5, "asymmetry": 0.79, "isotope": "17O", "quadrupole_coupling_size_MHz": 7.11, "highest_NQR_line_MHz": 1.95}}}, "ground_state": {"method": "r²SCAN", "program": "dft", "energy_above_hull_meV_per_atom": 110, "magnetic_order": "none"}, "notes_on_the_results": {"notes": ["By Löwdin's projections in the DFT code, Au's d orbitals hold 9.84 electrons, and dxy + dx²−y² − (dxz + dyz)/2 − dz² is −0.01, with z along the axis of Vzz. These counts move charge from anions to cations, so they compare only between sites with like neighbours, and to about 0.03 electron. A positive imbalance makes Vzz more positive, but uneven p orbitals, which aren't counted, often outweigh it.", "The gradient at Au is less sure than the known error says. Those of linear gold(I) were 11 to 38% too small, and those of square-planar gold(III) up to 1.9 mm/s off, most of all where the measured one is near zero.", "At Sb, Te and O, a coarser mesh of k-points may change the gradient by up to a quarter, or by 0.04 × 10²¹ V/m² where it is small.", "The remaining notes are on the crystal's structure and ground state.", "The ground state's bands, in r²SCAN, touch or overlap only slightly, and that functional can close a real gap."]}, "run_times": {"this_property": ["r²SCAN single point with electric field gradients (18 atoms, 864 k-points): 94 s on 4 vCPUs (Intel Xeon).", "r²SCAN single point with electric field gradients on a coarser k-mesh as a check (18 atoms, 500 k-points): 48 s on 4 vCPUs (Intel Xeon).", "r²SCAN single point (18 atoms, 500 k-points): 12 s on 16 vCPUs (AMD EPYC).", "Together these used 13 vCPU-minutes."]}}